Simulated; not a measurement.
{"formula": "La2CoZnSb", "space_group": "P4/mmm", "property": "Mössbauer parameters", "of": {"nucleus": "121Sb"}, "method": {"name": "r²SCAN+rVV10", "program": "dft", "known_error": "In our tests its isomer shifts missed 16 measured ones by 0.5 mm/s on average, and its quadrupole couplings missed 83 measured ones of various elements, three of them Sb's, by 10% in the median."}, "notes": ["The parameters are for atoms at rest. Velocities are for the γ ray of 37.13 keV. The coupling is eQVzz, for the ground level's tabulated quadrupole moment Q of −543 mb (Stone, IAEA, INDC(NDS)-0833, 2021).", "The isomer shift is against InSb, from the density at the nucleus by a straight line that is fitted to the measured shifts of 16 sites. In our tests that line put InSb itself at +0.47 mm/s, and not at zero. How well it ranks similar crystals hasn't been tested.", "Spin–orbit coupling is left out, which can move the gradients at and beside Sb. In our tests it moved some heavy elements' by next to nothing, and Bi's in Bi₂Se₃ by over half.", "The remaining notes are on the crystal's structure and ground state.", "r²SCAN puts the magnetic metals Cr, Fe and Co too low in energy beside many of their compounds, so one that has been made can seem unstable, most of all where that element is among its competing phases."], "structure": {"cell": {"a": 5.189, "c": 4.635}, "sites": [["La", "2e", 0, 0.5, 0.5], ["Co", "1b", 0, 0, 0.5], ["Zn", "1a", 0, 0, 0], ["Sb", "1c", 0.5, 0.5, 0]], "relaxed_in": "r²SCAN+rVV10", "starting_structure": "a calculated one from the Alexandria database"}, "values": {"sites": {"Sb": {"isomer_shift_mm_per_s": 0.94, "quadrupole_coupling_mm_per_s": -0.58, "Vzz_1e21_V_per_m2": 1.31, "asymmetry": 0, "Vzz_axis": "along c"}}}, "ground_state": {"method": "r²SCAN+rVV10", "program": "dft", "energy_above_hull_meV_per_atom": 150, "magnetic_order": "none"}, "notes_on_the_results": {"notes": ["By Löwdin's projections, Sb's valence shell holds 1.59 s and 3.97 p electrons, of which the p orbital along the axis of Vzz holds 1.27 electrons, and the two across it 1.35 each on average. These counts move charge from anions to cations, so they compare only between sites with like neighbours, and to about 0.03 electron. In our tests an imbalance of under 0.2 electron followed the gradient poorly. In a few test crystals an s electron was worth about −19 mm/s of shift, and a p electron +1."]}, "run_times": {"this_property": ["r²SCAN+rVV10 single point with electric field gradients (5 atoms, 3,146 k-points): 17 s on 16 vCPUs (Intel Xeon).", "r²SCAN+rVV10 single point with electric field gradients (5 atoms, 1,458 k-points): 37 s on 4 vCPUs (Intel Xeon).", "r²SCAN+rVV10 single point (5 atoms, 686 k-points): 31 s on 4 vCPUs (Intel Xeon).", "Together these used 9.1 vCPU-minutes."]}}